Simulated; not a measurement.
{"formula": "AgNi2GaF8", "space_group": "Cmmm", "property": "magnetic ground state among collinear orders", "method": {"name": "r²SCAN+U (U = 2.4 eV on Ni)", "program": "dft", "known_error": "On oxides and halides with a U in our tests, it told rightly whether a magnet has a net moment or is an antiferromagnet in 158 of 184, missed measured ordered moments by 0.3 μB on average, and gave an order to 10 of 11 that really have none. Its competing phases and elements may have used any of our builds. Put on one zero, their energies agreed within 0.13 meV per atom in nine of ten, but about one magnetic run in fifty ended in another state."}, "notes": ["The moments are spins alone, and a site's is that within a sphere whose radius is about 0.4 of its atom's shortest bond.", "In our tests on five chlorides and bromides, the gap in r²SCAN with a U was up to 1.5 eV too narrow. We have tested no fluoride, whose gap may be several eV too narrow."], "caution": "Some of these results are doubtful; see the notes after them.", "structure": {"cell": {"a": 6.656, "b": 6.807, "c": 6.489}, "sites": [["Ag", "2a", 0, 0, 0], ["Ni", "4l", 0, 0.5, 0.2528], ["Ga", "2d", 0, 0, 0.5], ["F", "4i", 0, 0.3286, 0], ["F", "4j", 0, 0.2915, 0.5], ["F", "8o", 0.2032, 0, 0.2999]], "relaxed_in": "r²SCAN+U (U = 2.4 eV on Ni)", "starting_structure": "a calculated one from the Alexandria database"}, "values": {"magnetic_order": "antiferromagnetic", "kind_of_order_is_decided_in_this_method": true, "net_moment_μB_per_formula_unit": 0.0, "site_moments_μB": {"Ni": [1.75, -1.75]}, "list_of_orders": [{"order": "spins opposed in all of the Ni–Ni pairs at 3.21 Å, all at 3.28 Å and half at 4.76 Å", "energy_meV_per_magnetic_atom": -5.6}, {"order": "the ground state's order (spins opposed in all of the Ni–Ni pairs at 3.21 Å, all at 3.28 Å and none at 4.76 Å)", "energy_meV_per_magnetic_atom": -5.5}, {"order": "spins opposed in none of the Ni–Ni pairs at 3.21 Å, all at 3.28 Å and half at 4.76 Å", "energy_meV_per_magnetic_atom": -5.2}, {"order": "spins opposed in none of the Ni–Ni pairs at 3.21 Å, all at 3.28 Å and all at 4.76 Å", "energy_meV_per_magnetic_atom": -5.1}, {"order": "parallel spins", "energy_meV_per_magnetic_atom": 0}]}, "ground_state": {"method": "r²SCAN+U", "program": "dft", "energy_above_hull_meV_per_atom": 85}, "notes_on_the_results": {"notes": ["By their coarse meshes of k-points, the list's energies can be several meV off.", "Spins are opposed in all of the Ni–Ni pairs at 3.21 Å and in all at 3.28 Å. The spins form alternating (001) layers, 3.3 Å apart.", "This is the lowest state found from 13 collinear starts. The list's distances and energies, per Ni, are from rougher runs with fewer k-points, on the structure relaxed from parallel spins. With the full k-points, and relaxed only where that promised a gain, this state lies 5.5 meV per Ni below parallel spins. Relaxing this order promised next to no gain, so its structure is the one to which the parallel start relaxed. The order that is lowest in the list has no final run to set against this one, so the pattern of the opposed spins is in doubt. The list leaves out further states, from −4.6 up."]}}